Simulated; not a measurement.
{"formula": "C11H24N2O4", "space_group": "P1", "property": "spin–orbit splittings at the band edges", "method": {"name": "r²SCAN with spin–orbit coupling", "program": "dft", "known_error": "In our tests on 11 semiconductors with no atom heavier than tellurium, r²SCAN's split-off energies were typically 5% under the measured ones (in Carrier and Wei, arXiv:cond-mat/0403409), while its gaps are usually too narrow, and its spin splittings have had only one test against measurement (Sakano et al., arXiv:1205.3005)."}, "notes": ["The bands, and so the gap, were made self-consistent with spin–orbit coupling, with no atom moved.", "Coordinates of k are in the reciprocal axes of the conventional cell.", "The remaining notes are on the crystal's structure and ground state.", "In a crystal of molecules, the gap in r²SCAN+rVV10 was typically 35 to 45% narrower than by G₀W₀ in our tests."], "structure": {"cell": {"a": 5.057, "b": 5.377, "c": 12.758, "alpha": 92.43, "beta": 98.58, "gamma": 112.78}, "sites": [["C", "1a", 0, 0, 0], ["C", "1a", -0.0107, 0.8785, 0.8081], ["C", "1a", 0.467, 0.2325, 0.2909], ["C", "1a", 0.5583, 0.6253, 0.894], ["C", "1a", 0.5957, 0.241, 0.4082], ["C", "1a", 0.6072, 0.9683, 0.432], ["C", "1a", 0.6684, 0.2257, 0.2139], ["C", "1a", 0.8058, 0.899, 0.8905], ["C", "1a", 0.8391, 0.1398, 0.6682], ["C", "1a", 0.8514, 0.8671, 0.692], ["C", "1a", 0.9101, 0.5035, 0.2122], ["H", "1a", 0.0546, 0.4946, 0.1577], ["H", "1a", 0.0421, 0.5863, 0.2913], ["H", "1a", 0.0302, 0.6074, 0.6297], ["H", "1a", 0.0313, 0.6943, 0.8163], ["H", "1a", 0.1045, 0.8612, 0.0228], ["H", "1a", 0.1716, 0.201, 1.0004], ["H", "1a", 0.2016, 0.0506, 0.8236], ["H", "1a", 0.1912, 0.1658, 0.4511], ["H", "1a", 0.2521, 0.9404, 0.6466], ["H", "1a", 0.2584, 0.0565, 0.2718], ["H", "1a", 0.4138, 0.4994, 0.4693], ["H", "1a", 0.4196, 0.4138, 0.283], ["H", "1a", 0.4682, 0.2828, 0.5545], ["H", "1a", 0.4192, 0.6441, 0.9491], ["H", "1a", 0.4219, 0.5396, 0.8158], ["H", "1a", 0.5378, 0.1538, 0.1339], ["H", "1a", 0.6482, 0.4794, 0.922], ["H", "1a", 0.6326, 0.7059, 0.6732], ["H", "1a", 0.7121, 0.0463, 0.8682], ["H", "1a", 0.761, 0.0773, 0.2351], ["H", "1a", 0.8165, 0.6475, 0.1857], ["H", "1a", 0.8142, 0.4021, 0.4286], ["H", "1a", 0.8742, 0.0109, 0.0612], ["H", "1a", 0.9724, 0.8229, 0.5442], ["O", "1a", 0.0564, 0.3087, 0.6369], ["O", "1a", 0.3912, 0.8003, 0.4643], ["O", "1a", 0.6172, 0.1796, 0.683], ["O", "1a", 0.828, 0.9272, 0.4165], ["N", "1a", 0.0357, 0.8046, 0.6234], ["N", "1a", 0.4074, 0.3019, 0.4753]], "relaxed_in": "r²SCAN+rVV10", "starting_structure": "a measured one from the Crystallography Open Database"}, "values": {"r²SCAN_gap_without_the_coupling_eV": 5.52, "r²SCAN_gap_with_the_coupling_eV": 5.52, "valence_top_at": "near k = (0.04, −0.29, 0)", "conduction_bottom_at": "near k = (0.46, 0.08, −0.08)", "valence_spin_splitting_meV": 2, "conduction_spin_splitting_meV": 0, "conduction_spin_splitting_coefficient_α_eV_Å": "under 0.05"}, "ground_state": {"method": "r²SCAN+rVV10", "program": "dft", "energy_above_hull_meV_per_atom": 65, "magnetic_order": "none"}, "notes_on_the_results": {"notes": ["Without the coupling, neither edge is a threefold level that lies clear of the other bands, so no split-off energy is given.", "Spins at the valence edge: the band's two branches lie 1.5 meV apart. The edge is a valley away from the k-points at which time reversal makes them meet, so it has no linear coefficient.", "Spins at the conduction edge: the band's two branches lie within 1 meV of each other. Near the zone-boundary point k = (0.5, 0, 0) they have no splitting that is linear in k, or one with a coefficient under 0.05 eV Å.", "The remaining notes are on the crystal's structure and ground state.", "Its volume ends 6% smaller than in the measured structure from which it began. The calculation leaves out thermal and zero-point expansion."]}, "run_times": {"this_property": ["r²SCAN single point, 2 runs (41 atoms): 8 s (32 k-points) and 18 s (160 k-points) on 16 vCPUs (AMD EPYC).", "r²SCAN single point with band energies, 3 runs (41 atoms, 32 k-points): from 9 s (bands at 15 k-points) to 22 s (bands at 131 k-points) on 16 vCPUs (AMD EPYC), summing to 46 s.", "r²SCAN+SOC single point with band energies (41 atoms, 32 k-points, with a search for the band edges over many further k-points): 68 s on 16 vCPUs (AMD EPYC).", "Together these used 37 vCPU-minutes."]}}